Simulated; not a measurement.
{"formula": "CaYAgSe3", "space_group": "Cmcm", "property": "band gap", "method": {"name": "HSE06, without phonons or spin–orbit coupling, but for the values that name the coupling", "program": "dft", "known_error": "In our tests on 80 compounds of Cu or Ag, HSE06 missed the measured gap by 0.35 eV on average, and was usually too narrow."}, "notes": ["HSE06's band edges were sought on its k-mesh, at points where the ground state's bands lie at or near their edges, and where its own levels pointed to a narrower gap. So a place that symmetry doesn't fix is usually taken from those bands, and is only rough.", "Coordinates of k are in the reciprocal axes of the conventional cell."], "structure": {"cell": {"a": 4.077, "b": 13.495, "c": 10.726}, "sites": [["Ag", "4c", 0, 0.4777, 0.25], ["Ca", "4c", 0, 0.7607, 0.25], ["Y", "4a", 0, 0, 0], ["Se", "4c", 0, 0.1007, 0.25], ["Se", "8f", 0, 0.3567, 0.0624]], "relaxed_in": "r²SCAN", "starting_structure": "a calculated one from the Alexandria database"}, "values": {"band_gap_eV": 2.11, "gap_type": "indirect", "valence_top_at": "Γ", "conduction_bottom_at": "zone-boundary point k = (0, 1, 0)", "least_direct_gap_eV": 2.37, "least_direct_gap_at": "near k = (0, 0.5, 0)", "band_gap_with_spin_orbit_eV": 2.05}, "ground_state": {"method": "r²SCAN", "program": "dft", "energy_above_hull_meV_per_atom": 61, "band_gap_eV": 1.67, "magnetic_order": "none"}, "notes_on_the_results": {"notes": ["The gap with spin–orbit coupling is HSE06's, less the 0.06 eV that the coupling takes from the gap in r²SCAN on this structure."]}, "run_times": {"this_property": ["HSE06 single point with band energies (12 atoms, 48 k-points, bands at 2 k-points): 19 s on 16 vCPUs (AMD EPYC).", "r²SCAN+SOC single point with band energies (12 atoms, 48 k-points, with a search for the band edges over many further k-points): 11 s on 16 vCPUs (AMD EPYC).", "Together these used 8.0 vCPU-minutes.", "Of these, the runs added for a study of the band edges with spin–orbit coupling (methods run: r²SCAN+SOC) used 2.9 vCPU-minutes.", "A calculation may also rest on runs that weren't added for it."]}}